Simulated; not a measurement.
{"formula": "Mg3Al2Si3O12", "space_group": "Ia-3d", "property": "point defect", "of": {"defect": "Si on Al's site"}, "method": {"name": "HSE06 supercell at one k-point, with the atoms held where r²SCAN left them after a search in PBEsol, and corrected for its size", "program": "VASP 6.6.1, with our DFT code for the band gap and the permittivities, and pydefect 0.10.1 for the correction"}, "notes": ["Charges from +1 to −1 were calculated, in a supercell of 80 atoms whose images lie 9.9 Å apart. There, at one mean-value k-point, away from Γ, VASP relaxed eleven defect structures with PBEsol, and then, with r²SCAN, the best at each charge that the defect held. A relaxation stops, often at its first step in the second functional, once it is predicted to gain under 4 meV more in the first or 8 meV in the second, and that gain is counted. One that runs out of steps may have up to 50 meV left. The size correction (after Kumagai and Oba) uses a static permittivity of 13.1.", "Only the nearest neighbours are listed, so longer bonds may be left out.", "The remaining notes are on the crystal's structure and ground state.", "The gap in r²SCAN is typically 20 to 30% too narrow, by our tests."], "caution": "Some of these results are doubtful; see the notes after them.", "values": {"host_band_gap_eV": 7.05, "stable_charges": [1, 0], "further_charges_may_be_stable": true, "transition_levels": [{"charges": "+1/0", "above_valence_band_eV": null, "below_conduction_band_eV": null}]}, "structure": {"cell": {"a": 11.449}, "sites": [["Mg", "24c", 0.125, 0, 0.25], ["Al", "16a", 0, 0, 0], ["Si", "24d", 0.375, 0, 0.25], ["O", "96h", 0.033, 0.5506, 0.3467]], "relaxed_in": "r²SCAN", "starting_structure": "a measured one from the Crystallography Open Database"}, "ground_state": {"method": "r²SCAN", "program": "our DFT code", "energy_above_hull_meV_per_atom": 17, "magnetic_order": "none"}, "notes_on_the_results": {"notes": ["VASP then ran HSE06 on two of the defect's structures and on the perfect cell, with the atoms held. Those are the states that were stable in r²SCAN or might become so, and the hybrid hasn't tested any other charge. The valence-band top is the perfect cell's highest level, moved by r²SCAN's step from its k-point to the true top, and the gap of 7.1 eV is HSE06's by our DFT code.", "As the Fermi level rises through the gap, the defect's charge goes from +1 to 0. (+1/0) isn't settled: at a charge of 0, the study in r²SCAN, with self-interaction taken out, traps its electron, and the hybrid binds it less than that study does, and by under 0.6 eV if at all, on a structure from that study. It isn't known whether the defect can turn negative.", "Counting from the valence-band top, the study from r²SCAN's energies, in the same gap, has (+1/0) at 6.55 eV. That study's energy at a charge of 0 isn't plain r²SCAN's, whose self-interaction tends to spread a carrier. The trapped electron's energy is taken from its orbital, as calculated in the same structure without that carrier. Not all of that study's levels are settled.", "At a charge of +1, it has 6 O at 1.79 Å, where Al had 6 O at 1.89 Å.", "With self-interaction taken out, the study in r²SCAN traps an electron 0.51 eV from the conduction-band bottom, at a charge of 0. Methods can differ by half an eV or more on such a carrier, even on one structure.", "These further numbers aren't settled. A state at a charge of 0 isn't counted, since a carrier is bound less than in r²SCAN with its self-interaction taken out. If it is counted, then by HSE06's own states, at +1 and 0, (+1/0) lies 0.27 eV inside the conduction band.", "No starting structure put a second electron into the first one's distortion, so a state with two may lie lower than any here, which would deepen its level or add one.", "HSE06 often makes so wide a gap too narrow, by a few tenths of an eV or, in the widest, by over 2 eV, so levels may lie further from one edge or both than is given, and one just inside the true gap may be missed."], "on_the_method": {"known_error": "This sort of defect wasn't checked systematically, but donors' levels deeper than 0.1 eV were 0.3 eV from measured ones on average, and anion vacancies' 0.5 eV."}}, "run_times": {"this_property": ["Our DFT code, r²SCAN single point (80 atoms, 3×3×3 k-mesh): 8 s on 16 vCPUs (AMD EPYC).", "Our DFT code, HSE06 single point (80 atoms, 2×2×2 k-mesh): 2.9 min on 16 vCPUs (AMD EPYC).", "Our DFT code, r²SCAN single point with band energies (80 atoms, 3×3×3 k-mesh, bands at 4 k-points): 12 s on 16 vCPUs (AMD EPYC).", "Our DFT code, r²SCAN DFPT Γ-point phonons, permittivity and Born charges with their ground state (80 atoms, 3×3×3 k-mesh, further k-points of its own for the field's response): 2.5 min on 16 vCPUs (AMD EPYC).", "pydefect, finite-size charge corrections, 15 runs: 2 to 3 s each on 4 vCPUs (AMD EPYC), summing to 35 s.", "Its runs, timed or not, include those on the perfect crystal, and the semilocal search for the defect's structures."]}}